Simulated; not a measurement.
{"material": "amorphous Si₇₃H₂₇ at 2.090 g/cm³", "nominal_atomic_percent": {"H": 27.0, "Si": 73.0}, "how_its_cells_were_made": "Learned potentials (NEPs) cooled 6 melts of about 126 atoms (starting temperature 2000 to 2200 K) at 4.4 to 75 K/ps, at the stated density. Of several coolings of each, the amorphous one of lowest energy was annealed by the learned potential PET-MAD. The amorphous ones were 6 from NEP89. VASP, in r²SCAN+rVV10 without spin, then relaxed each glass's atoms at 0 K. Springs hindered gas molecules from forming while it was hot. The density is an input. So fast a quench leaves far more dangling bonds than a real film has, and the composition may really crystallise or unmix.", "cells": 6, "density": {"method": "It's an input.", "g_per_cm3": 2.09}, "pressure": {"method": "The static pressure at that density, in r²SCAN+rVV10 by our DFT code.", "known_error": "It was within 1.5 GPa of VASP's in 19 films. It depends on the quench, and isn't a prediction of a deposited film's stress.", "gpa": 2.3}, "thermal_conductivity": {"method": "Calculated by the harmonic theory of Allen and Feldman, in r²SCAN+rVV10 without spin, by our plane-wave PAW DFT code. That relaxed each cell's atoms again at its volume, to 0.003 eV/Å, and found its force constants by perturbation theory, at 500 eV and the k-point (¼, ¼, ¼). They were interpolated to 4×4×4 wavevectors, with the long-ranged forces of the Born charges. Those forces are left out in cell 4, where the filled and empty levels at that k-point, which may be a defect's, lie within 0.5 eV, and the levels there are smeared by 0.05 eV. A mode's diffusivity sums its couplings to the others by the heat flux, and we gave that sum's delta function a Gaussian's standard deviation of 1.1 meV, which is four spacings of the lower half of the modes. The modes have Bose–Einstein statistics, and the structure is frozen at every temperature. Anharmonicity, the long free paths of sound waves, any electrons' heat and a film's interfaces are left out.", "known_error": "It failed its check, and can read far too low. For 17 films of silicon nitride, silicon and carbon at room temperature, it gave a median 0.7 of the measured value, and 0.4 to 1.0 for eight in ten. It told them apart no better than one constant does. Hydrogenated silicon came out at a third of the measured value, and a bulk diamond-like carbon at under a tenth. Three carbon films read 0.8 to 1.5 at room temperature, and 0.4 to 0.9 at 100 K.", "numerical_tests": "In tests on ten networks' cells, more k-points moved the value at 300 K by 1% or less, and the Born charges' forces by up to 3%. Twice the atoms raised silicon's by 11%. VASP's force constants, with our own sum, agreed within about 1% in one cell.", "cautions": ["Some of these results are doubtful; see the notes after them."], "at_300_k_w_per_m_k": 0.56, "its_standard_error_over_the_cells": 0.01, "by_cell_at_300_k_w_per_m_k": {"1": 0.625, "2": 0.556, "3": 0.524, "4": 0.53, "5": 0.559, "6": 0.564}, "thermal_diffusivity_at_300_k_mm2_per_s": 0.326, "by_temperature_w_per_m_k": {"100 K": 0.346, "150 K": 0.443, "200 K": 0.501, "250 K": 0.536, "300 K": 0.56, "400 K": 0.586, "500 K": 0.6, "600 K": 0.608}, "notes_on_the_results": {"cautions": ["In cells 1, 3 and 4, halving or doubling the Gaussian changes the value at 100 K by 10 to 14%."]}}, "minimum_thermal_conductivity": {"method": "Cahill and Pohl's formula, for comparison, with the speeds of sound from Voigt's averages of VASP's r²SCAN+rVV10 elastic constants. For those a learned potential proposed how the ions follow a strain.", "known_error": "For 17 films, the value at 300 K was a median 0.75 of the measured one, and 0.55 to 1.5 for eight in ten. It told them apart no better than one constant does.", "longitudinal_and_transverse_speeds_km_per_s": [6.89, 3.95], "at_300_k_w_per_m_k": 1.1, "at_high_temperature_w_per_m_k": 1.3}, "thermodynamics": {"method": "Our harmonic sums over the same r²SCAN+rVV10 modes of our DFT code, at constant volume.", "known_error": "They weren't checked against measurements. They leave out anharmonicity, expansion, the glass transition and the configurational entropy.", "heat_capacity_j_per_g_k": {"100 K": 0.314, "150 K": 0.49, "200 K": 0.634, "250 K": 0.742, "300 K": 0.821, "400 K": 0.922, "500 K": 0.983, "600 K": 1.02}, "vibrational_entropy_at_300_k_j_per_k_and_mole_of_atoms": 16.8, "zero_point_energy_mev_per_atom": 99.2}, "vibrations": {"method": "Our sums over the same harmonic r²SCAN+rVV10 modes and Allen–Feldman diffusivities of our DFT code, with the cells pooled. A participation ratio is 1 where all atoms share a mode's energy equally.", "known_error": "They weren't checked against measurements. In four cells of various glasses, VASP's wavenumbers agreed within about 5 cm⁻¹ (root mean square). So small a cell describes the lowest band poorly, and overstates a localised mode's participation ratio.", "columns": ["per cent of the modes", "their mean diffusivity in mm²/s", "per cent of the conductivity at 300 K", "their mean participation ratio at Γ", "per cent of the infrared intensity at Γ, by the Born charges of cells 1, 2, 3, 5 and 6"], "by_wavenumber_per_cm": {"0 to 100": [5.0, 1.049, 23.1, 0.37, 0.4], "100 to 200": [21.4, 0.473, 43.6, 0.43, 1.9], "200 to 300": [8.7, 0.361, 12.5, 0.3, 1.3], "300 to 400": [11.6, 0.254, 10.5, 0.35, 1.9], "400 to 500": [20.0, 0.124, 7.7, 0.3, 3.3], "500 to 600": [12.0, 0.051, 1.6, 0.14, 10.8], "600 to 700": [8.2, 0.049, 0.9, 0.06, 33.1], "700 to 800": [2.4, 0.021, 0.1, 0.03, 8.0], "800 to 900": [1.0, 0.006, 0.0, 0.03, 4.0], "900 to 1000": [0.7, 0.005, 0.0, 0.02, 2.3], "1600 to 1700": [0.1, 0.005, 0.0, 0.01, 2.9], "1900 to 2000": [0.1, 0.0, 0.0, 0.01, 1.0], "2000 to 2100": [1.2, 0.003, 0.0, 0.01, 6.3], "2100 to 2200": [5.7, 0.003, 0.0, 0.01, 15.9], "2200 to 2300": [1.8, 0.004, 0.0, 0.02, 3.1]}}, "dielectric_response": {"method": "Perturbation theory in r²SCAN+rVV10 by our DFT code, on a shifted 2×2×2 mesh, with the ions' part from the harmonic modes at Γ. One soft mode can dominate that part in a cell, so these are medians over cells 1, 2, 3, 5 and 6.", "known_error": "These weren't checked against measurements, and defect levels in a quenched cell's gap can inflate them. In 16 cells the electronic constant was a median 7% above that of a method in VASP, and the static one 11%.", "electronic_dielectric_constant": 12.6, "static_dielectric_constant": 14.0, "mean_born_charges_e": {"H": -0.63, "Si": 0.23}}, "run_times": ["r²SCAN+rVV10 relaxation, perturbation theory with a field and Allen–Feldman sums in our DFT code, 5 runs (125 to 126 atoms): 2,004 to 2,210 s each on 16 vCPUs (AMD EPYC).", "r²SCAN+rVV10 relaxation, perturbation theory and Allen–Feldman sums in our DFT code (126 atoms): 1,924 s on 16 vCPUs (AMD EPYC)."]}